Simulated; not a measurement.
{"formula": "Rb3ZnNi2F9", "space_group": "P-3m1", "property": "altermagnetism and spin splitting", "method": {"name": "r²SCAN+U (U = 2.4 eV on Ni)", "program": "dft", "known_error": "Its classing of a given order agreed with a second analysis for all 137 antiferromagnets in our tests, so it is as sure as the calculated order and structure."}, "notes": ["The remaining notes are on the crystal's structure and ground state.", "In our tests on five chlorides and bromides, the gap in r²SCAN with a U was up to 1.5 eV too narrow. We have tested no fluoride, whose gap may be several eV too narrow.", "r²SCAN+U can choose the wrong magnetic order, or give one to a crystal that really has none."], "caution": "The crystal's structure or ground state is in some doubt; see the notes after the results.", "values": {"is_altermagnet": false, "largest_spin_moment_within_a_sphere_μB": 1.75}, "structure": {"cell": {"a": 5.779, "c": 7.078}, "sites": [["Rb", "1a", 0, 0, 0], ["Rb", "2d", "1/3", "2/3", 0.3325], ["Zn", "1b", 0, 0, 0.5], ["Ni", "2d", "1/3", "2/3", 0.8337], ["F", "3e", 0.5, 0, 0], ["F", "6i", 0.1674, 0.8326, 0.6675]], "relaxed_in": "r²SCAN+U (U = 2.4 eV on Ni)", "starting_structure": "a calculated one from the Alexandria database"}, "ground_state": {"method": "r²SCAN+U", "program": "dft", "energy_above_hull_meV_per_atom": 2, "magnetic_order": "antiferromagnetic"}, "notes_on_the_results": {"notes": ["In the calculated order, spins are opposed in all of the Ni–Ni pairs at 4.08 Å and in 1/3 at 5.78 Å. The real crystal's pattern can be another.", "It isn't an altermagnet, since an inversion takes one spin's atoms to the other's, which makes the two spins' bands the same at every k-point. None of the orders that were searched is one.", "The remaining notes are on the crystal's structure and ground state.", "In rougher runs, whose k-points may differ, another magnetic order lies only 1.1 meV per Ni above the one that is given, and has a gap in r²SCAN+U that is about 0.3 eV narrower."]}}